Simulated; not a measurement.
{"formula": "Ca3Cu4Sn4", "space_group": "C2/m", "property": "relaxed structure and formation energy", "method": {"name": "r²SCAN", "program": "dft", "known_error": "On alloys and other crystals with few anions or none in our tests, it missed measured formation enthalpies by 0.05 eV per atom and volumes by 1.5% on average. Its competing phases and elements may have used any of our builds. Put on one zero, their energies agreed within 0.13 meV per atom in nine of ten, but about one magnetic run in fifty ended in another state."}, "notes": ["A learned potential took the relaxation's first steps, and DFT finished it. No distortion of lower symmetry was looked for, except any that an order of spins or orbitals brings, so the crystal may be unstable against one.", "The values with spin–orbit coupling rest on a further run, with no atom moved. All the others leave it out.", "The hull is built from a list of measured and predicted phases of these elements, in the same method. Most of those were relaxed by a learned potential and then loosely by DFT, which in a few left the potential's cell as it was.", "In our tests the cohesive energies of 22 transition metals missed by 0.4 eV per atom on average, and a compound carries its elements' errors in proportion.", "The states at the Fermi level are averaged over about 0.1 eV.", "A label such as Ca1 counts that element's sites, in the structure's order.", "The formation energy is relative to fcc Ca, fcc Cu and grey Sn.", "r²SCAN puts grey tin, the reference for Sn, about 0.1 eV per atom too far below white tin, the metal (against the real difference in Mehl et al., arXiv:2010.07168). So a metal's formation energy can be about 0.1 eV too high for each Sn atom, as our fit to measured intermetallics also finds, with a wide scatter. That changes its energy above the hull only where elemental Sn is a competing phase."], "structure": {"cell": {"a": 25.913, "b": 4.262, "c": 4.548, "beta": 96.59}, "sites": [["Ca", "2a", 0, 0, 0], ["Ca", "4i", 0.1529, 0, 0.6375], ["Cu", "4i", 0.2515, 0, 0.3265], ["Cu", "4i", 0.4014, 0, 0.9333], ["Sn", "4i", 0.3017, 0, 0.8517], ["Sn", "4i", 0.4447, 0, 0.4629]], "relaxed_in": "r²SCAN", "before_relaxation": {"source": "a calculated one from the Alexandria database", "space_group": "C2/m", "cell": {"a": 26.225, "b": 4.12, "c": 4.707, "beta": 95.94}, "sites": [["Ca", "2a", 0, 0, 0], ["Ca", "4i", 0.1527, 0, 0.6136], ["Cu", "4i", 0.255, 0, 0.3487], ["Cu", "4i", 0.4015, 0, 0.9419], ["Sn", "4i", 0.2999, 0, 0.8761], ["Sn", "4i", 0.4449, 0, 0.4678]]}}, "values": {"formation_energy_eV_per_atom": -0.383, "energy_above_hull_meV_per_atom": 46, "cohesive_energy_eV_per_atom": 3.55, "band_gap_eV": 0.0, "states_at_fermi_level_per_eV_per_atom": 0.45, "unenhanced_sommerfeld_coefficient_mJ_per_K2_per_mol_of_atoms": 1.05, "density_g_per_cm3": 5.65, "volume_Å3_per_atom": 22.68, "magnetic_order": "none", "formation_energy_with_spin_orbit_eV_per_atom": -0.383, "band_gap_with_spin_orbit_eV": 0.0, "states_at_fermi_level_with_spin_orbit_per_eV_per_atom": 0.45, "dimensions_of_bonding": 3, "is_polar": false, "nearest_neighbours_Å": {"Cu–Sn": 2.53, "Ca–Cu": 3.06}, "neighbours": {"Ca1": "4 Cu at 3.31 Å and 8 Sn (4 at 3.42 and 4 at 3.43 Å)", "Ca2": "7 Cu at 3.06 to 3.52 Å and 6 Sn (2 at 3.27, 2 at 3.30 and 2 at 3.39 Å) [1 more Sn at 3.87 Å]", "Cu1": "4 Sn (1 at 2.58, 2 at 2.62 and 1 at 2.65 Å), 2 Cu at 2.66 Å and 3 Ca (1 at 3.06 and 2 at 3.26 Å)", "Cu2": "3 Sn (1 at 2.53, 1 at 2.54 and 1 at 2.57 Å) and 6 Ca (4 at 3.31 and 2 at 3.52 Å)", "Sn1": "5 Cu at 2.57 to 2.65 Å and 4 Ca (2 at 3.27 and 2 at 3.39 Å) [1 more Ca at 3.87 Å]", "Sn2": "2 Cu at 2.53 and 2.54 Å (128° apart), 1 Sn at 2.85 Å and 6 Ca (2 at 3.30, 2 at 3.42 and 2 at 3.43 Å)"}, "lowest_mixture_of_other_formulas": [{"formula": "Ca6Cu2Sn7", "space_group": "C2/m", "share_of_atoms": 0.545, "formation_energy_eV_per_atom": -0.617, "structure_is_from": "the Materials Project"}, {"formula": "CaCu2Sn2", "space_group": "C2/m", "share_of_atoms": 0.273, "formation_energy_eV_per_atom": -0.338, "structure_is_from": "the Materials Project"}, {"formula": "Cu", "share_of_atoms": 0.182}], "energy_above_that_mixture_meV_per_atom": 46}, "notes_on_the_results": {"notes": ["Another structure of this formula, one from Alexandria in space group Immm, lies 7 meV per atom below the crystal. That structure has a formation energy of −0.390 eV per atom and 21.4 Å³ per atom, and is listed with 11 atoms in its primitive cell. On its own mesh of k-points, that structure's gap is zero in r²SCAN.", "No lower state came from starting with parallel spins."]}, "run_times": {"relaxation_and_ground_state": ["The learned potential PET-MAD, first guess at the structure, which DFT may not use (11 atoms): 14 s on 4 vCPUs (Intel Xeon).", "r²SCAN single point, 2 runs (11 atoms): 23 s (49 k-points, spin-polarised) and 26 s (140 k-points, light settings) on 4 vCPUs (Intel Xeon).", "r²SCAN single point, 3 runs (11 atoms): from 11 s (140 k-points, spin-polarised, light settings) to 16 s (400 k-points) on 16 vCPUs (Intel Xeon), summing to 40 s.", "r²SCAN relaxation, 2 runs (11 atoms): 37 s (144 k-points, 10 steps) and 68 s (400 k-points, 7 steps) on 16 vCPUs (Intel Xeon).", "r²SCAN single point with band energies (11 atoms, 200 k-points, bands at 256 k-points): 40 s on 16 vCPUs (Intel Xeon).", "r²SCAN single point with density of states (11 atoms, 100 k-points, 800-point k-mesh for the density of states): 32 s on 16 vCPUs (Intel Xeon).", "r²SCAN+SOC single point with density of states (11 atoms, 100 k-points, 800-point k-mesh for the density of states): 3.6 min on 16 vCPUs (Intel Xeon).", "Together these used 2.0 vCPU-hours."]}}